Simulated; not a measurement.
{"formula": "CsNaZn3O4", "space_group": "Cm", "property": "spin–orbit splittings at the band edges", "method": {"name": "r²SCAN with spin–orbit coupling", "program": "dft", "known_error": "In our tests on 11 semiconductors with no atom heavier than tellurium, r²SCAN's split-off energies were typically 5% under the measured ones (in Carrier and Wei, arXiv:cond-mat/0403409), while its gaps are usually too narrow, and its spin splittings have had only one test against measurement (Sakano et al., arXiv:1205.3005)."}, "notes": ["The bands, and so the gap, were made self-consistent with spin–orbit coupling, with no atom moved.", "The remaining notes are on the crystal's structure and ground state.", "The gap of an oxide of Zn, Cd, In or tetravalent Sn in r²SCAN is often half the real one."], "structure": {"cell": {"a": 11.921, "b": 3.505, "c": 8.35, "beta": 133}, "sites": [["Cs", "2a", 0, 0, 0], ["Na", "2a", 0.3869, 0, 0.5591], ["Zn", "2a", 0.1965, 0, 0.8356], ["Zn", "2a", 0.6383, 0, 0.4526], ["Zn", "2a", 0.8228, 0, 0.2083], ["O", "2a", 0.2053, 0, 0.6139], ["O", "2a", 0.4071, 0, 0.2081], ["O", "2a", 0.6434, 0, 0.872], ["O", "2a", 0.7517, 0, 0.3561]], "relaxed_in": "r²SCAN", "starting_structure": "a calculated one, made by putting other elements into a structure from the Materials Project or the Crystallography Open Database and relaxing it with the learned potential PET-OMat"}, "values": {"r²SCAN_gap_without_the_coupling_eV": 2.02, "r²SCAN_gap_with_the_coupling_eV": 2.02, "valence_top_at": "Γ", "conduction_bottom_at": "Γ", "valence_spin_splitting_meV": 0, "valence_spin_splitting_coefficient_α_eV_Å": 0.07, "conduction_spin_splitting_meV": 0, "conduction_spin_splitting_coefficient_α_eV_Å": "under 0.05"}, "ground_state": {"method": "r²SCAN", "program": "dft", "energy_above_hull_meV_per_atom": 20, "magnetic_order": "none"}, "notes_on_the_results": {"notes": ["Without the coupling, neither edge is a threefold level that lies clear of the other bands, so no split-off energy is given.", "Spins at the valence edge: the band's two branches lie within 1 meV of each other. Near Γ they part by 2αk, with a linear coefficient α of 0.07 eV Å along [0 1 0] and next to nothing across it. The spins keep mostly to one axis, roughly along [1 0 3]. Their component along it makes up 95% of their squared length, with each direction of k weighted by its splitting squared. Rashba's pattern makes up 64% of the spins' squared length, with the same weights.", "Spins at the conduction edge: the band's two branches lie within 1 meV of each other. Near Γ they have no splitting that is linear in k, or one with a coefficient under 0.05 eV Å. The fit gives about 0.027, which is too small to be resolved here."]}, "run_times": {"this_property": ["r²SCAN+SOC single point with band energies (9 atoms, 81 k-points, with a search for the band edges over many further k-points): 19 s on 16 vCPUs (Intel Xeon)."]}}